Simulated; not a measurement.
{"reaction": "NbCl4(hmds) → NbCl4 + hmds", "what": "Loss of hmds from (bis(trimethylsilyl)amido)tetrachloroniobium as a radical, in the gas", "ligands": {"hmds": "bis(trimethylsilyl)amido"}, "about": "Each species is calculated as one uncharged molecule in vacuum, in its lowest form found, whatever its form in a real solid, liquid or vapour. Molecules are chosen to fill series, and some have never been made.", "series": ["Loss of X from NbCl4X as a radical, in the gas"], "method": {"program": "The DFT code, in Gaussian basis sets, with all electrons and scalar relativity (X2C).", "structures": "Shapes, conformers and spins were searched with the learned potential OrbMol-v2. The lowest few of each spin were then relaxed in PBE0-D3(BJ), which also gave the harmonic vibrations. That used x2c-TZVPPall on C and H, and the energies' basis on other atoms.", "energies": "Single points on those structures, each with a search for lower electronic states, in x2c-TZVPPall (quadruple zeta from K on) with added diffuse functions, and with no counterpoise correction. Open shells are unrestricted, and so is a singlet where that lowers it. Each species has the spin that is lowest in ωB97M-V, which is the main method. ωB97M(2) is a double hybrid. Its second-order term can fail badly for a partly filled d shell, above all in the first row.", "CCSD(T)": "On restricted Hartree–Fock orbitals, in x2c-TZVPPall, plus MP2's change on going to x2c-QZVPPall with added diffuse functions. Hf to Hg instead have cc-pwCVTZ-PP and cc-pwCVQZ-PP, with core potentials. The valence is correlated, with any shells just under it, and the rest is frozen. It isn't extrapolated to a complete basis.", "thermal_terms": "An ideal gas at 1 bar, of rigid rotors with PBE0-D3(BJ)'s unscaled harmonic vibrations. The entropy of modes under about 100 cm⁻¹ is damped by Grimme's formula. Only one conformer counts, so entropies and free energies of floppy molecules are rough. All the methods share these terms, and the spin–orbit shift.", "charges_and_bond_orders": "Intrinsic charges and spin populations come from the DFT code's own form of intrinsic atomic orbitals, and bond orders are Wiberg–Mayer indices in similar orbitals.", "spin_orbit_coupling": "Its shift is that of self-consistent two-component PBE0, in a triple-zeta basis with spin–orbit core potentials on heavy atoms. A light degenerate radical has its first-order lowering instead, and a free F, Cl or Br atom has its hydride's shift plus that lowering (an atom's from the DFT code's built-in PBE atom)."}, "check_against_measurements": "This reaction counts as unchecked, as the check had too few cases like it. On 30 measured transition metals' bond enthalpies (nearly all to F, Cl or methyl, and none of them to Zr or Hf), ωB97M-V is off by a mean of 18 kJ/mol (4.8%), and passes the marks that were set beforehand.", "check_of_the_search": "Of 139 random reactions that were searched again, with 2.5 times the effort and other random starts, 0 of 263 species and 2 of 32 saddles came out over 4 kJ/mol lower. The largest fall in a barrier was 41 kJ/mol (13%). The reaction enthalpies moved by a mean of 0.1 kJ/mol (0.04%). That leaves out 1 whose repeat hadn't ended.", "products_less_reactants": {"enthalpy_at_298_K_kJ_per_mol": {"ωB97M-V": 298.0, "PBE0-D3(BJ)": 300.3, "r²SCAN-D4": 296.2, "ωB97M(2)": 322.8, "CCSD(T)": 321.2}, "agreement": "The 5 values agree on its sign. They span 27 kJ/mol, or 9% of ωB97M-V's.", "its_parts_kJ_per_mol": {"ωB97M-V electronic energy": 308.9, "spin–orbit shift": -0.2, "PBE0-D3(BJ) zero-point energy": -14.3, "heating to 298 K": 3.6}, "PBE0-D3(BJ)_entropy_at_298_K_J_per_mol_K": 244, "ωB97M-V_Gibbs_energy_at_1_bar_kJ_per_mol": {"298 K": 225, "500 K": 177, "700 K": 130}, "D3(BJ)_dispersion's_part_of_PBE0's_value_kJ_per_mol": 48.9}, "the_broken_bond_in_PBE0-D3(BJ)": {"ligand": "hmds", "distances_Å": {"Nb–N": 1.891}, "bond_order": 1.3, "relaxed_force_constant_N_per_m": 366, "ligand's_intrinsic_charge_e": -0.01, "ligand's_Bader_charge_e": -0.25, "electronic_energy_to_part_the_unrelaxed_fragments_kJ_per_mol": 477, "their_relaxation_afterwards_kJ_per_mol": {"the rest": -136, "the ligand": -29}}, "ceilings_on_the_rate": {"method": "A rough ceiling, as no path was searched: the equilibrium constant, times the rate at which the two products would rejoin if every collision of hard spheres 5 Å across did so, and at most kT/h. A barrier to rejoining, a change of spin or the need to line up makes the real rate lower, perhaps by powers of ten. It's the forward rate alone, in the high-pressure limit, so a small molecule at a reactor's pressure can be far slower, and a surface far faster. The rates aren't checked against measurements, and an error of 10 kJ/mol changes one 8-fold at 300 °C. The methods share their entropies, whose error can be tenfold too, and isn't in the spread.", "200 °C": {"log10_of_the_rate_per_s": {"ωB97M-V": -10.6, "PBE0-D3(BJ)": -10.9, "r²SCAN-D4": -10.4, "ωB97M(2)": -13.4, "CCSD(T)": -13.2}, "spread_across_methods_in_powers_of_ten": 2.9, "in_ωB97M-V": {"set_by": "the products' parting", "ΔH_kJ_per_mol": 296, "log10_of_the_prefactor_of_exp(−ΔH/RT)_per_s": 22.1}}, "300 °C": {"log10_of_the_rate_per_s": {"ωB97M-V": -5.0, "PBE0-D3(BJ)": -5.2, "r²SCAN-D4": -4.8, "ωB97M(2)": -7.3, "CCSD(T)": -7.1}, "spread_across_methods_in_powers_of_ten": 2.4, "in_ωB97M-V": {"set_by": "the products' parting", "ΔH_kJ_per_mol": 295, "log10_of_the_prefactor_of_exp(−ΔH/RT)_per_s": 21.9}}, "400 °C": {"log10_of_the_rate_per_s": {"ωB97M-V": -1.1, "PBE0-D3(BJ)": -1.2, "r²SCAN-D4": -0.9, "ωB97M(2)": -3.0, "CCSD(T)": -2.9}, "spread_across_methods_in_powers_of_ten": 2.1, "in_ωB97M-V": {"set_by": "the products' parting", "ΔH_kJ_per_mol": 294, "log10_of_the_prefactor_of_exp(−ΔH/RT)_per_s": 21.7}}}, "species": [{"species": "NbCl4(hmds)", "name": "(bis(trimethylsilyl)amido)tetrachloroniobium", "formula": "C6H18Cl4NNbSi2", "spin": "singlet", "starts_relaxed": {"by the learned potential": 36, "by DFT, until clearly higher": 2}, "in_PBE0-D3(BJ)": {"bonds_to_the_centre": [{"ligand": "Cl", "count": 2, "distances_Å": {"Nb–Cl": 2.351}, "bond_order": 0.83, "relaxed_force_constant_N_per_m": 179, "ligand's_intrinsic_charge_e": -0.37}, {"ligand": "Cl", "count": 2, "distances_Å": {"Nb–Cl": 2.299}, "bond_order": 0.97, "relaxed_force_constant_N_per_m": 205, "ligand's_intrinsic_charge_e": -0.3}, {"ligand": "hmds", "count": 1, "distances_Å": {"Nb–N": 1.891}, "bond_order": 1.3, "relaxed_force_constant_N_per_m": 366, "ligand's_intrinsic_charge_e": -0.01}], "angles_degrees": {"Cl–Nb–Cl": [87, 88, 125, 170], "Cl–Nb–N": [95, 118]}, "centre's_charge_e": {"intrinsic": 1.35, "Bader": 2.46}, "dipole_moment_D": 5.42, "highest_filled_level_eV": -8.04, "orbital_gap_eV": 4.53, "zero_point_energy_kJ_per_mol": 619.7, "entropy_at_298_K_J_per_mol_K": 663, "strongest_harmonic_infrared_bands_[cm⁻¹,km/mol]": [[796, 158], [837, 167], [846, 181], [874, 383], [910, 403]], "atoms_Å": "Nb 0.000 0.000 0.000; Cl -1.251 -1.906 0.574; Cl -0.555 0.851 2.063; Cl 1.496 1.798 -0.239; Cl 1.782 -1.396 -0.404; C -1.817 3.099 -0.046; Si -1.739 2.168 -1.657; C -3.511 2.076 -2.247; C -0.649 3.086 -2.856; N -1.087 0.484 -1.469; Si -1.529 -0.712 -2.761; C -1.429 0.124 -4.430; C -3.240 -1.354 -2.401; C -0.337 -2.139 -2.865; H -0.844 3.292 0.402; H -2.276 4.063 -0.286; H -2.450 2.605 0.692; H -3.874 3.104 -2.330; H -4.136 1.566 -1.512; H -3.655 1.598 -3.214; H -0.949 4.137 -2.865; H 0.393 3.039 -2.540; H -0.722 2.705 -3.874; H -1.681 -0.631 -5.181; H -2.104 0.966 -4.570; H -0.410 0.459 -4.633; H -3.456 -2.175 -3.090; H -4.013 -0.597 -2.526; H -3.297 -1.746 -1.386; H 0.682 -1.818 -3.081; H -0.323 -2.771 -1.979; H -0.680 -2.747 -3.708"}}, {"species": "NbCl4", "name": "niobium tetrachloride", "formula": "Cl4Nb", "spin": "doublet", "⟨S²⟩_in_ωB97M-V": 0.753, "starts_relaxed": {"by the learned potential": 16, "by DFT, until clearly higher": 5}, "in_PBE0-D3(BJ)": {"bonds_to_the_centre": [{"ligand": "Cl", "count": 4, "distances_Å": {"Nb–Cl": 2.266}, "bond_order": 1.05, "relaxed_force_constant_N_per_m": 267, "ligand's_intrinsic_charge_e": -0.29}], "angles_degrees": {"Cl–Nb–Cl": [106, 118]}, "centre's_charge_e": {"intrinsic": 1.18, "Bader": 2.12}, "centre's_intrinsic_spin_population": 0.91, "dipole_moment_D": 0.0, "highest_filled_level_eV": -6.36, "orbital_gap_eV": 2.58, "zero_point_energy_kJ_per_mol": 13.0, "entropy_at_298_K_J_per_mol_K": 378, "strongest_harmonic_infrared_bands_[cm⁻¹,km/mol]": [[109, 4], [415, 103], [442, 233]], "atoms_Å": "Nb 0.000 0.000 0.000; Cl 0.593 -2.025 -0.827; Cl -2.192 0.345 0.462; Cl 0.523 1.496 -1.620; Cl 1.076 0.185 1.986"}}, {"species": "hmds", "name": "bis(trimethylsilyl)aminyl radical", "formula": "C6H18NSi2", "smiles": "C[Si](C)(C)[N][Si](C)(C)C", "spin": "doublet", "⟨S²⟩_in_ωB97M-V": 0.754}], "run_times": ["search over shapes, conformers and spins, with the learned potential OrbMol-v2, 3 runs (5 to 32 atoms): 23 to 239 s each on 4 vCPUs (AMD EPYC, Intel Xeon).", "PBE0-D3(BJ) relaxations and vibrations, in the DFT code (32 atoms): 868 s on 16 vCPUs (AMD EPYC).", "single points in four functionals, with PBE0's charges and bond orders, in the DFT code (32 atoms): 336 s on 16 vCPUs (AMD EPYC).", "PBE0-D3(BJ) relaxations and vibrations, in the DFT code (5 atoms): 1,064 s on 4 vCPUs (AMD EPYC).", "single points in four functionals, with PBE0's charges and bond orders, in the DFT code (5 atoms): 100 s on 4 vCPUs (AMD EPYC).", "PBE0-D3(BJ) relaxations and vibrations, in the DFT code (27 atoms): 251 s on 8 vCPUs (AMD EPYC).", "single points in four functionals, with PBE0's charges and bond orders, in the DFT code (27 atoms): 218 s on 8 vCPUs (AMD EPYC).", "PBE0 single points without and with spin–orbit coupling, in the DFT code (32 atoms): 61 s on 16 vCPUs (AMD EPYC).", "CCSD(T) in a triple-zeta basis, and MP2 in a quadruple-zeta one, in the DFT code, 2 runs (27 to 32 atoms): 80 to 82 s each on one H200.", "PBE0 single points without and with spin–orbit coupling, in the DFT code (5 atoms): 57 s on 4 vCPUs (AMD EPYC).", "CCSD(T) in a triple-zeta basis, and MP2 in a quadruple-zeta one, in the DFT code (5 atoms): 465 s on 8 vCPUs (AMD EPYC).", "PBE0 single points without and with spin–orbit coupling, in the DFT code (27 atoms): 136 s on 8 vCPUs (AMD EPYC).", "PBE0-D3(BJ) single points of the two unrelaxed fragments, in the DFT code (27 atoms): 15 s on 16 vCPUs (AMD EPYC)."]}